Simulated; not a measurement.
{"formula": "RbLuMgS3", "space_group": "Cmcm", "property": "effective masses", "method": {"name": "r²SCAN+rVV10 without spin–orbit coupling or phonons, as the bare bands' conductivity masses, averaged over each edge's carriers at 300 K", "program": "The DFT code and BoltzTraP2 26.3.1", "known_error": "In our tests against HSE06 with spin–orbit coupling, r²SCAN's mean masses were 8% off for the electrons of 12 semiconductors and 13% off for the holes of nine, which were mostly too light."}, "notes": ["A carrier's mass is the harmonic mean over directions.", "The distance to the next band is the least at one k-point, among the states within 0.1 eV of the edge.", "Coordinates of k are in the reciprocal axes of the conventional cell.", "The remaining notes are on the crystal's structure and ground state.", "The gap in r²SCAN+rVV10 is typically 20 to 30% too narrow, by our tests."], "structure": {"cell": {"a": 4.003, "b": 14.574, "c": 10.505}, "sites": [["Rb", "4c", 0, 0.2623, 0.25], ["Lu", "4a", 0, 0, 0], ["Mg", "4c", 0, 0.5412, 0.25], ["S", "4c", 0, 0.9461, 0.25], ["S", "8f", 0, 0.3806, 0.5514]], "relaxed_in": "r²SCAN+rVV10", "starting_structure": "a calculated one from the Open Quantum Materials Database"}, "values": {"electron_mass_mₑ": 0.6, "electron_masses_by_direction_mₑ": {"along a": 0.31, "along c": 1.1, "along b": 1.2}, "electron_density_of_states_mass_mₑ": 0.78, "effective_density_of_conduction_states_at_300_K_per_cm3": 1.7e+19, "conduction_bottom_at": "zone-boundary point k = (0, 1, 0)", "distance_to_the_next_conduction_band_eV": 0.39, "hole_mass_mₑ": 2.3, "hole_masses_by_direction_mₑ": {"along b": 1.4, "along a": 2.0, "along c": 11}, "hole_density_of_states_mass_mₑ": 5.6, "effective_density_of_valence_states_at_300_K_per_cm3": 3.3e+20, "valence_top_at": "Γ", "distance_to_the_next_valence_band_eV": 0.0}, "ground_state": {"method": "r²SCAN+rVV10", "program": "dft", "energy_above_hull_meV_per_atom": 69, "magnetic_order": "none"}, "run_times": {"this_property": ["r²SCAN+rVV10 single point with band energies, 6 runs (12 atoms, 48 k-points): from 8 s (bands at 42 k-points) to 28 s (bands at 320 k-points) on 16 vCPUs, summing to 93 s.", "BoltzTraP2, band interpolation and Boltzmann transport (12 atoms, 7 bands, 754 irreducible k-points): 16 s on 4 vCPUs (Intel Xeon).", "Together these used 26 vCPU-minutes."]}}